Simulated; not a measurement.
{"formula": "Ba3Fe2O7", "space_group": "I4/mmm", "property": "magnetic ordering temperature, exchange couplings and magnons", "method": {"name": "r²SCAN linear response, with a classical Monte Carlo", "program": "The DFT code and UppASD 6.0.2"}, "notes": ["These values belong to the calculated collinear order, which may well not be the real one, and another order would have others.", "The spins are turned slightly, with all the electrons free to relax, and the energy is mapped on E = −Σ J e·e over pairs of unit vectors, so a positive J favours parallel spins.", "The response leaves out the U with which the crystal was relaxed.", "The model leaves out anisotropy, which can hold a collinear order against a small gain.", "The Curie–Weiss temperature is much rougher than an ordering temperature, and can have the wrong sign where couplings compete.", "A coupling's neighbours are the number of such pairs that an atom of its first site has, on average.", "An element's sites are numbered as they come in the structure.", "The remaining notes are on the crystal's structure and ground state.", "r²SCAN+U can choose the wrong magnetic order, or give one to a crystal that really has none."], "caution": "Some of these results are doubtful; see the notes after them.", "structure": {"cell": {"a": 3.986, "c": 21.065}, "sites": [["Ba", "2a", 0, 0, 0], ["Ba", "4e", 0, 0, 0.1824], ["Fe", "4e", 0, 0, 0.4056], ["O", "2b", 0, 0, 0.5], ["O", "4e", 0, 0, 0.3144], ["O", "8g", 0, 0.5, 0.0944]], "relaxed_in": "r²SCAN+U (U = 2.5 eV on Fe)", "starting_structure": "a calculated one from the Alexandria database"}, "values": {"curie_temperature_K": null, "mean_field_temperature_K": null, "curie_weiss_temperature_K": 639, "model_keeps_the_order": false, "magnon_bandwidth_meV": null, "mean_spins_with_what_they_induce_μB": {"Fe": 4.0}, "chief_couplings": [{"pair": "Fe–Fe", "distance_Å": 3.98, "neighbours": 4, "J_meV": 46.0}, {"pair": "Fe–Fe", "distance_Å": 3.98, "neighbours": 1, "J_meV": 34.4}, {"pair": "Fe–Fe", "distance_Å": 5.63, "neighbours": 4, "J_meV": -2.4}, {"pair": "Fe–Fe", "distance_Å": 5.63, "neighbours": 4, "J_meV": -1.7}, {"pair": "Fe–Fe", "distance_Å": 7.14, "neighbours": 4, "J_meV": 0.05}, {"pair": "Fe–Fe", "distance_Å": 7.97, "neighbours": 4, "J_meV": -5.5}, {"pair": "Fe–Fe", "distance_Å": 11.96, "neighbours": 4, "J_meV": -3.5}, {"pair": "Fe–Fe", "distance_Å": 11.96, "neighbours": 4, "J_meV": 0.0}]}, "ground_state": {"method": "r²SCAN+U", "program": "dft", "energy_above_hull_meV_per_atom": null, "magnetic_order": "ferromagnetic", "kind_of_order_is_decided_in_this_method": false}, "notes_on_the_results": {"notes": ["An oxide or a halide without a gap is often a false metal, whose couplings can be far from the real crystal's.", "In this calculation it is a metal. The moments on O1 (0.14 μB), O2 (0.13 μB) and O3 (0.15 μB) count as induced, and not as spins. Induced moments are by Hirshfeld's partitioning.", "All of one atom's couplings add up to: Fe +165 meV. The model fades them out between 12 and 24 Å, and each sum is of the faded ones, though the chief couplings are given whole.", "Cooled in UppASD, the model ends in a spiral or canted state, 1.2 meV per spin below this order. That gain is 1.4% of the cooled state's energy. In that state the Fe–Fe pairs at 3.98 Å that are parallel in this order have a mean cosine of +0.90, and the Fe–Fe pairs at 11.96 Å that are parallel in this order have a mean cosine of +0.12.", "In a classical Monte Carlo (UppASD) the cooled state orders at 92 K, against 646 K in mean field. Since that state isn't the collinear order that was calculated, neither of its temperatures is given as a value. Couplings from small turns may not hold so far from the calculated order, so they suggest only that turning some spins would lower it. In one direction its order has next to no stiffness, since its layers or chains are hardly coupled or since couplings cancel, and a lone layer or chain of such spins never quite orders. So the Monte Carlo's figure is only an estimate: the temperature at which the order spreads across the finite sample that was simulated, or across one of its layers. Whether and where the real crystal orders would depend on its anisotropy and on quantum fluctuations, which are left out.", "The response is on a k-mesh of 675 points, with a smearing of 0.1 eV.", "A metal's distant couplings converge slowly. In our test on 142 metals of up to 16 atoms, by the force theorem, a k-mesh 1.5 times as fine, with the couplings faded out by 36 Å, changed the mean-field temperature by a median 1%. It changed those stiffnesses and magnon speeds that we would give as values by a median 3%, and one in ten by over 14%, and it reversed the order's stability against small turns in 9 of the metals.", "The remaining notes are on the crystal's structure and ground state.", "The energy above the hull isn't given, since it didn't pass our checks.", "The magnetic order is undecided, since the lowest states are too close to rank with confidence.", "The Fe ions lie on a symmetry axis and, by a rough count from the net moment, may have their d level partly filled, and no run started from a Jahn–Teller distortion that alternates from ion to ion. So r²SCAN+U could have missed a gap that needs such a distortion, or an order of the orbitals or charges.", "The crystal comes out as a metal with its U, which suits insulators: a U favours moments, and an order of charges or orbitals that would open a gap can be missed."]}, "run_times": {"this_property": ["r²SCAN single point (12 atoms, 100 k-points, spin-polarised, light settings): 15 s on 4 vCPUs (AMD EPYC).", "r²SCAN single point with exchange couplings (12 atoms, 675 k-points, spin-polarised): 26 min on 4 vCPUs (Intel Xeon).", "UppASD, classical Heisenberg Monte Carlo temperature scan with the model's ground state (2 spins and 692 couplings per cell, supercells of some thousands of spins): 8.8 min on 2 vCPUs (AMD EPYC).", "UppASD, classical Heisenberg Monte Carlo temperature scan with the model's ground state, repeated with runs 16 times as long (2 spins and 692 couplings per cell, supercells of some thousands of spins): 29 min on 16 vCPUs (AMD EPYC).", "Together these used 9.7 vCPU-hours."]}}